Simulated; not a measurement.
{"formula": "Ag5BiSe4", "space_group": "Immm", "property": "phonon spectrum", "method": {"name": "harmonic phonons by finite displacements in r²SCAN", "program": "Our DFT code for the forces and phonopy 4.13 for the interpolation, with our own scripts for the force constants and sums", "known_error": "In our tests of r²SCAN, 11 of 136 crystals with a measured structure had an imaginary mode, and in 7 crystals whose lowest mode was at 20i to 73i cm⁻¹, VASP's lay within 9 cm⁻¹ of it."}, "notes": ["The force constants are from frozen waves at 5 distinct wavevectors, on a superlattice that is at least 8 Å across.", "The zone's boundary is listed only where a wave doubles the cell.", "The dispersion's lines are in the reciprocal axes of the conventional cell, and run from Γ up to the wave that doubles the primitive cell. A point with * is interpolated, which is least sure for the lowest branches, and can make a real mode imaginary. On a superlattice under 10 Å across, a low mode with * can be off by half or more, as one was in our test of HfVGe. Without the LO–TO splitting, its longitudinal modes may be too low at ζ = 0, and any interpolated point is less sure.", "A negative frequency is an imaginary one.", "Wavevectors q are in the reciprocal axes of the conventional cell.", "The vibrations are calculated without spin–orbit coupling, which can shift them with such heavy atoms.", "The remaining notes are on the crystal's structure and ground state.", "The ground state's two gaps alone don't show whether spin–orbit coupling has inverted the bands.", "r²SCAN puts Cu's and Ag's filled d levels too high, so such a compound's gap is typically 0.6 to 1.1 eV too narrow, and can close.", "With spin–orbit coupling a gap in r²SCAN is usually too narrow, unless the bands are inverted, so it needn't be nearer the real one than the gap without."], "caution": "Some of these results are doubtful; see the notes after them.", "values": {"has_imaginary_modes": true, "most_imaginary_frequency_cm-1": -113, "most_imaginary_at": "q = (0, 1/2, 1/2)", "highest_frequency_cm-1": 178, "optical_frequencies_at_gamma_cm-1": [-23, -5, 27, 40, 42, 43, 48, 56, 62, 62, 74, 76, 84, 96, 96, 106, 107, 108, 110, 113, 125, 144, 152, 152, 153, 161, 176], "frequencies_at_zone_boundary_cm-1": {"q = (0, 1/2, 1/2)": [-113, 19, 26, 28, 28, 32, 41, 44, 56, 57, 65, 66, 69, 71, 76, 78, 79, 94, 102, 110, 111, 114, 133, 138, 142, 150, 153, 155, 174, 176], "q = (1/2, 1/2, 0)": [-47, -24, -17, 24, 25, 36, 42, 49, 57, 58, 60, 61, 66, 71, 73, 91, 93, 100, 105, 110, 119, 125, 139, 141, 145, 152, 152, 156, 164, 168], "q = (0, 0, 1)": [-16, -10, 15, 16, 26, 35, 40, 44, 46, 50, 61, 61, 74, 78, 79, 81, 94, 95, 97, 106, 108, 117, 121, 125, 141, 146, 150, 162, 171, 176], "q = (1/2, 0, 1/2)": [-11, -7, 13, 25, 28, 41, 44, 50, 53, 55, 60, 61, 62, 70, 86, 98, 100, 100, 107, 112, 121, 132, 136, 141, 144, 147, 148, 161, 166, 167]}, "dispersion_cm-1": {"(ζ, 0, 0)": {"ζ = 0": [-23, -5, 0, 0, 0, 27, 40, 42, 43, 48, 56, 61, 62, 74, 76, 84, 96, 96, 106, 107, 108, 110, 113, 125, 144, 152, 152, 153, 161, 176], "ζ = 1/2*": [-21, 12, 24, 25, 25, 34, 41, 50, 54, 58, 59, 62, 64, 70, 85, 99, 101, 104, 104, 113, 119, 132, 134, 139, 143, 145, 155, 160, 165, 168], "ζ = 1": [-16, -10, 15, 16, 26, 35, 40, 44, 46, 50, 61, 61, 74, 78, 79, 81, 94, 95, 97, 106, 108, 117, 121, 125, 141, 146, 150, 162, 171, 176]}, "(0, ζ, 0)": {"ζ = 0": [-23, -5, 0, 0, 0, 27, 40, 42, 43, 48, 56, 61, 62, 74, 76, 84, 96, 96, 106, 107, 108, 110, 113, 125, 144, 152, 152, 153, 161, 176], "ζ = 1/2*": [-113, 13, 25, 27, 28, 29, 41, 47, 54, 62, 65, 65, 66, 70, 78, 79, 81, 90, 104, 110, 111, 115, 133, 138, 141, 145, 156, 157, 173, 178], "ζ = 1": [-16, -10, 15, 16, 26, 35, 40, 44, 46, 50, 61, 61, 74, 78, 79, 81, 94, 95, 97, 106, 108, 117, 121, 125, 141, 146, 150, 162, 171, 176]}, "(0, 0, ζ)": {"ζ = 0": [-23, -5, 0, 0, 0, 27, 40, 42, 43, 48, 56, 61, 62, 74, 76, 84, 96, 96, 106, 107, 108, 110, 113, 125, 144, 152, 152, 153, 161, 176], "ζ = 1/2*": [-20, 5, 10, 10, 26, 35, 41, 41, 47, 51, 55, 55, 62, 77, 80, 87, 88, 96, 106, 109, 109, 113, 118, 125, 135, 145, 157, 159, 165, 176], "ζ = 1": [-16, -10, 15, 16, 26, 35, 40, 44, 46, 50, 61, 61, 74, 78, 79, 81, 94, 95, 97, 106, 108, 117, 121, 125, 141, 146, 150, 162, 171, 176]}}, "density_of_states": {"bin_width_cm-1": 10, "percent_of_modes": [1, 3, 7, 6, 6, 9, 8, 5, 5, 6, 6, 5, 6, 4, 6, 6, 4, 3], "percent_imaginary": 3.5}, "mean_frequency_cm-1": null, "zero_point_energy_meV_per_atom": null, "vibrational_entropy_J_per_K_mol_atoms": null, "isochoric_heat_capacity_J_per_K_mol_atoms": null}, "structure": {"cell": {"a": 4.201, "b": 7.877, "c": 14.607}, "sites": [["Ag", "2a", 0, 0, 0], ["Ag", "8l", 0, 0.2334, 0.3161], ["Bi", "2d", 0.5, 0, 0.5], ["Se", "4h", 0, 0.2701, 0.5], ["Se", "4j", 0.5, 0, 0.2974]], "relaxed_in": "r²SCAN", "starting_structure": "a calculated one from the Alexandria database"}, "ground_state": {"method": "r²SCAN", "program": "our DFT code", "energy_above_hull_meV_per_atom": 65, "magnetic_order": "none"}, "notes_on_the_results": {"notes": ["With so small a gap the electrons are smeared by 0.15 eV, as a metal's are, which can put some of them across it.", "The band gap in r²SCAN is too small for Born charges, so the LO–TO splitting is left out near Γ, and the top of each band of modes may be too low. So may the highest frequency, and any gap between the bands may be too wide or not be real.", "There are imaginary modes at 5 of the 5 wavevectors that were calculated. The lowest calculated mode is 113i cm⁻¹ at q = (0, 1/2, 1/2). It has 89% of its kinetic energy on Se and 11% on Bi, and moves the atoms mostly along a. Se moves furthest. So the crystal would distort at 0 K, unless zero-point motion prevents it. Heat can make such a structure stable, which harmonic phonons can't show.", "The sums over the modes don't count as values, since they need every mode to be real. With every imaginary mode, which is 3.5% of all, taken as a real one of the same size, the sums over the zone give a mean frequency of 87 cm⁻¹, a zero-point energy of 16.3 meV per atom, and at 298 K an entropy of 51.6 and a heat capacity of 24.5 J/(K·mol of atoms)."]}, "run_times": {"this_property": ["Our DFT code, r²SCAN single point, 48 runs: from 20 s (10 atoms, 256 k-points) to 2.5 min (20 atoms, 128 k-points) on 16 vCPUs, summing to 46 min.", "phonopy, phonon spectrum and thermal properties from given force constants (10 atoms): 1 s on 4 vCPUs (AMD EPYC).", "phonopy, phonon density of states from given force constants (10 atoms): 2 s on 4 vCPUs (AMD EPYC).", "phonopy, phonon dispersion from given force constants (10 atoms): 2 s on 4 vCPUs (AMD EPYC).", "Together these used 12 vCPU-hours."]}}